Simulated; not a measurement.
{"formula": "MgIrPdIn", "space_group": "F-43m", "property": "Bader charges", "method": {"name": "r²SCAN, with Bader's analysis of the density", "program": "our DFT code", "known_error": "In our tests on over 100 crystals, our DFT code's and VASP's mean charges of an element differed by 0.01 e in the median, and by about 0.3 e at most, in perchlorates, where our DFT code's match a calculation with all the electrons."}, "notes": ["A Bader charge is not an oxidation state: in a salt it's usually smaller, and in an alloy it also counts how the atoms share the space.", "Our own script averages the atoms' charges, and gives any maximum of the density on a bond between two like atoms of a non-metal or metalloid to those atoms.", "Electrons between the atoms, as in an electride, count as an atom's unless the density has a maximum there.", "The values leave out spin–orbit coupling."], "values": {"mean_charges_e": {"Mg": 1.62, "Ir": -1.52, "Pd": -0.77, "In": 0.67}, "mean_basin_volumes_Å3": {"Mg": 5.2, "Ir": 24.5, "Pd": 19.6, "In": 15.2}}, "structure": {"cell": {"a": 6.366}, "sites": [["Mg", "4a", 0, 0, 0], ["Ir", "4c", 0.25, 0.25, 0.25], ["Pd", "4d", 0.75, 0.75, 0.75], ["In", "4b", 0.5, 0.5, 0.5]], "relaxed_in": "r²SCAN", "starting_structure": "a calculated one from the Alexandria database"}, "ground_state": {"method": "r²SCAN", "program": "our DFT code", "energy_above_hull_meV_per_atom": 17, "magnetic_order": "none"}, "run_times": {"this_property": ["Our DFT code, r²SCAN single point with Bader charges (4 atoms, 15×15×15 k-mesh): 17 s on 4 vCPUs (AMD EPYC)."]}}